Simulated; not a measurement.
{"formula": "Bi3CuO6", "space_group": "P2/m", "property": "surface energy and band edges", "of": {"face": "(1 0 -1)", "termination": "half a plane of Bi, with 2 O at 0.90 Å beneath it as cut"}, "method": {"name": "r²SCAN on a slab", "program": "dft"}, "notes": ["The cut leaves half of one plane on each side, and a face that ends in a whole plane can have very different values.", "The slab is bare and stoichiometric. A learned potential (PET-OMat) chose its cut and starting positions, from which r²SCAN relaxed it.", "The values leave out spin–orbit coupling.", "The remaining notes are on the crystal's structure and ground state.", "r²SCAN binds monovalent Cu in oxides too weakly against divalent Cu and the metal, by about 0.1 eV for each Cu atom in our test against measurement. So it makes Cu₂O unstable against CuO and Cu, though the real one is stable.", "r²SCAN puts Cu's and Ag's filled d levels too high, so such a compound's gap is typically 0.8 to 1.5 eV too narrow, and can close."], "caution": "Some of these results are doubtful; see the notes after them.", "values": {"surface_energy_J_per_m2": null, "ionisation_energy_eV": null, "electron_affinity_eV": null}, "structure": {"cell": {"a": 3.979, "b": 5.561, "c": 6.758, "beta": 102.42}, "sites": [["Bi", "1a", 0, 0, 0], ["Bi", "2n", 0.3716, 0.5, 0.7267], ["Cu", "1c", 0, 0, 0.5], ["O", "2j", 0.5, 0.2643, 0], ["O", "4o", 0.0799, 0.233, 0.3221]], "relaxed_in": "r²SCAN", "starting_structure": "a calculated one, made by putting other elements into a structure from the Materials Project or the Crystallography Open Database and relaxing it with the learned potential PET-OMat", "slab": {"atoms": 60, "thickness_A": 11.1, "surface_cell": {"a": 7.07, "b": 11.12, "gamma": 90.0}}}, "ground_state": {"method": "r²SCAN", "program": "dft", "energy_above_hull_meV_per_atom": 56, "magnetic_order": "none"}, "notes_on_the_results": {"notes": ["More than 3.5 Å below the face, neighbouring atoms move 0.5 Å against each other as the slab relaxes, so it may no longer be a piece of this crystal. So its figures are unreliable, and none is given as a value.", "The cut breaks 10.2 Bi–O (2.47 to 2.49 Å) bonds per nm², besides 10.2 Bi–O (2.72 Å) contacts, for the two new faces together.", "The remaining notes are on the crystal's structure and ground state.", "The crystal's relaxation began in space group P-1 with 10 atoms in the primitive cell, and ended within 0.03 Å of the higher symmetry of space group P2/m."], "on_the_method": {"known_error": "None applies, since it gives no value."}}, "run_times": {"this_property": ["The learned potential PET-OMat, first guess at the structure, which DFT may not use (10 atoms): 10 s on 4 vCPUs (AMD EPYC).", "The learned potential PET-OMat, screening and relaxations of candidate slabs, 3 runs (at most 128 atoms): from 55 s (1 face) to 6.3 min (13 faces) on 16 vCPUs, summing to 8.9 min.", "r²SCAN relaxation in a fixed cell, 5 runs (cell with vacuum): from 39 s (40 atoms, 16 k-points, 8 steps) to 3.3 min (100 atoms, 8 k-points, 13 steps) on 16 vCPUs (AMD EPYC), summing to 7.4 min.", "r²SCAN single point, 9 runs: from 9 s (10 atoms, 275 k-points) to 86 s (100 atoms, 18 k-points, cell with vacuum) on 16 vCPUs (AMD EPYC), summing to 4.8 min.", "r²SCAN single point with band energies, 2 runs (cell with vacuum): 90 s (60 atoms, 25 k-points, bands at 20 k-points) and 3.4 min (100 atoms, 18 k-points, bands at 22 k-points) on 16 vCPUs (AMD EPYC).", "r²SCAN single point with band energies, 2 runs (10 atoms, bands at 1 k-point): 12 s (108 k-points) and 13 s (128 k-points) on 4 vCPUs (AMD EPYC).", "HSE06 single point with band energies (10 atoms, 108 k-points, bands at 7 k-points): 37 s on 16 vCPUs (AMD EPYC).", "HSE06 single point (40 atoms, 9 k-points, cell with vacuum): 20 min on 16 vCPUs (AMD EPYC).", "Together these used 13 vCPU-hours.", "These runs were for 3 cuts of its faces together."]}}